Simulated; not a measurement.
{"formula": "YSc3C2S2", "space_group": "P3m1", "property": "refractive index and optical absorption", "method": {"name": "r²SCAN by independent particles, moved to HSE06's gap, without excitons, local fields, phonons or spin–orbit coupling", "program": "dft", "known_error": "In our tests on 54 crystals with direct gaps over 1.2 eV, it missed the refractive index measured below the gap by 3% on average, while Abbe numbers were about a quarter too high, and absorption near the edge was often only half the measured."}, "caution": "The crystal's structure or ground state is in some doubt; see the notes after the results.", "values": {"refractive_index_at_long_wavelengths": 3.37, "electronic_permittivity": 11.4, "refractive_index_at_589_nm": 3.59, "refractive_index_at_589_nm_by_polarisation": {"across c": 3.5, "along c": 3.84}, "birefringence_at_long_wavelengths": 0.295, "birefringence_at_589_nm": 0.335, "abbe_number": null, "onset_of_direct_absorption_at_1_per_μm_eV": 1.2, "onset_above_band_gap_eV": 0.72, "onset_of_direct_absorption_at_10_per_μm_eV": 1.36, "direct_absorption_at_589_nm_per_μm": 18, "efficiency_of_an_ideal_solar_cell_0.5_μm_thick_by_direct_absorption_percent": 7.8}, "structure": {"cell": {"a": 3.516, "c": 12.175}, "sites": [["Y", "1a", 0, 0, 0], ["Sc", "1a", 0, 0, 0.302], ["Sc", "1b", "1/3", "2/3", 0.5008], ["Sc", "1b", "1/3", "2/3", 0.7876], ["C", "1c", "2/3", "1/3", 0.4017], ["C", "1c", "2/3", "1/3", 0.8878], ["S", "1a", 0, 0, 0.6445], ["S", "1b", "1/3", "2/3", 0.1596]], "relaxed_in": "r²SCAN", "starting_structure": "a calculated one from the Open Quantum Materials Database"}, "ground_state": {"method": "r²SCAN", "program": "dft", "energy_above_hull_meV_per_atom": 40, "magnetic_order": "none"}, "notes_on_the_results": {"notes": ["Every transition is moved up by 0.47 eV, which makes the least direct gap 1.20 eV, as in HSE06. The band gap in HSE06 is 0.48 eV, and without phonons nothing is absorbed between the two.", "The transition across r²SCAN's least direct gap, at M, is allowed: its Kane energy 2|p|²/m is 1.47 eV, as a mean over polarisations (2.2 across c and 0.00 along c).", "Some polarisation reaches 1 per μm at 1.20 eV, and at 1.75 eV all of them do, a spread of 0.55 eV. By axis, it is first reached at 1.20 eV across c and 1.75 eV along c.", "Up to 8 eV, the mean ε₂, smoothed by 0.1 eV, has peaks of 12 at 3.0 eV and 9.4 at 6.0 eV.", "Light of 589 nm lies above the direct gap, so the index there is the real part of a complex one, which we haven't tested and which can change fast with the wavelength. The mean index doesn't rise from 656 nm to 486, where it is 3.61 and 3.58, so it has no Abbe number.", "Sunlight (AM1.5G) offers 66.8 mA/cm² above the band gap of 0.48 eV, of which a film 500 nm thick on a mirror, with no reflection at its front, absorbs 40.1 by direct transitions. With only the radiative loss of a perfect absorber with that gap, a film's efficiency would be 7.8%. With so indirect a gap a real film also absorbs with a phonon's help, as silicon does, and could be far more efficient.", "The onsets share the error of HSE06's gap. In our tests on 27 semiconductors to which it gave under 1 eV, HSE06 missed the measured gap by 0.2 eV on average.", "The remaining notes are on the crystal's structure and ground state.", "In r²SCAN, a gap as narrow as this crystal's is often half the real one, or less."]}, "run_times": {"this_property": ["HSE06 single point with band energies (8 atoms, 144 k-points, bands at 2 k-points): 26 s on 16 vCPUs (AMD EPYC).", "r²SCAN single point with independent-particle optics (8 atoms, 576 k-points, 80 bands, k·p interpolation between the k-points): 54 s on 4 vCPUs (AMD EPYC).", "r²SCAN single point with independent-particle optics (8 atoms, 576 k-points, 1 k-point for the optics, 32 empty bands): 26 s on 4 vCPUs (AMD EPYC).", "Together these used 12 vCPU-minutes."]}}